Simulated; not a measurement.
{"formula": "Mg2CrF6", "space_group": "P4_2/mnm", "property": "orbital make-up of the electronic states", "method": {"name": "r²SCAN+U (U = 1 eV on Cr), with Löwdin's projections of the states", "program": "our DFT code", "known_error": "In our tests on eleven compounds of Cr to Ni, VASP's U, which acts on other orbitals than our DFT code's, gave the d states 1 to 9 points more of the valence edge, in one made the lowest empty state another band's, and moved the d states' centre up by up to 0.4 eV and the anion's p down by up to 0.6 in the five where those were compared, while another choice of orbitals often changes a share by 10 to 60% of itself."}, "notes": ["Our DFT code projects the states on free atoms' orbitals, made orthogonal by Löwdin's method, and our own script averages over energy, so counts and shares are approximate.", "A shell's centre is the mean energy of the middle 80% of its filled states, over all its element's atoms, and its marks are the means around their 10% and 90% points. Its count includes its share of the bonds, so a formally empty shell has one too.", "What a shell has below the lowest energy that is counted, as in the 2s bands of N, O and F, is left out, so its count can be short.", "Energies are from the valence-band top, and states are counted down to −12 eV. A shell may have gaps between its marks, so its centre is a mean and needn't be a level. Weight in a distant band can pull a mark far out, and the centre too.", "The U lowers the filled states of the shell that it acts on and raises the empty ones, so these figures depend on its size.", "The shares of the highest filled and the lowest empty state are means over any states that are degenerate with them. Those within 0.3 eV can differ, since a flatter band nearby can outweigh that state.", "The rest of the states lies in shells that aren't named, such as most elements' outer s, or in no orbital, as between the atoms. Most metals' empty p shells aren't projected on, so their neighbours' counts and shares take in part of that weight.", "The remaining notes are on the crystal's structure and ground state.", "In our tests on five chlorides and bromides, the gap in r²SCAN with a U was up to 1.5 eV too narrow. We have tested no fluoride, whose gap may be several eV too narrow.", "r²SCAN+U can choose the wrong magnetic order, or give one to a crystal that really has none."], "caution": "The crystal's structure or ground state is in some doubt; see the notes after the results.", "structure": {"cell": {"a": 4.634, "c": 9.571}, "sites": [["Mg", "4e", 0, 0, 0.332], ["Cr", "2a", 0, 0, 0], ["F", "4f", 0.3058, 0.3058, 0], ["F", "8j", 0.2976, 0.2976, 0.3229]], "relaxed_in": "r²SCAN+U (U = 1 eV on Cr)", "starting_structure": "a guess, made by putting other elements into a known structure and scaling its cell"}, "values": {"filled_shells": {"Cr 3d": {"electrons_per_atom": 4.3, "centre_eV": -1.92, "lower_mark_eV": -6.9, "upper_mark_eV": 0.0}, "F 2p": {"electrons_per_atom": 5.8, "centre_eV": -6.57, "lower_mark_eV": -8.0, "upper_mark_eV": -5.4}}, "shares_within_0.3_eV_of_the_valence_band_top_percent": {"Cr 3d": 81, "F 2p": 14, "the rest": 4}, "shares_within_0.3_eV_of_the_conduction_band_bottom_percent": {"Cr 3d": 82, "F 2p": 11, "the rest": 7}, "shares_of_the_highest_filled_state_percent": {"Cr 3d": 81, "F 2p": 15, "the rest": 5}, "shares_of_the_lowest_empty_state_percent": {"Cr 3d": 84, "F 2p": 9, "the rest": 7}, "other_spins_edge_below_the_valence_band_top_eV": 4.92, "other_spins_edge_above_the_conduction_band_bottom_eV": 1.09, "top_and_bottom_have_opposite_spins": false}, "ground_state": {"method": "r²SCAN+U", "program": "our DFT code", "energy_above_hull_meV_per_atom": 33, "magnetic_order": "ferromagnetic", "kind_of_order_is_decided_in_this_method": false}, "notes_on_the_results": {"notes": ["The remaining notes are on the crystal's structure and ground state.", "The lowest calculated mixture of competing phases rests on the fitted energy of Cr, with which that metal's compounds are usually off by 0.1 eV for each of its atoms, and seldom by over 0.3. Alloys and other metal-rich compounds of Cr are left out in r²SCAN+U, and one of them might lower the mixture.", "The magnetic order is undecided, since the lowest states are too close to rank with confidence.", "The gap depends on the order: in r²SCAN+U and on the same k-points, another state, with opposed spins and no net moment, has a gap that is 0.13 eV wider.", "The electrons with a U may settle in several states, and this is the lowest that a search found in this cell."]}, "run_times": {"this_property": ["Our DFT code, r²SCAN+U single point with density of states (18 atoms, 108 k-points, 864-point k-mesh for the density of states, spin-polarised): 24 s on 16 vCPUs (AMD EPYC)."]}}